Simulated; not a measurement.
{"material": "amorphous Hf₇₀Zr₂₀Al₁₀ oxide", "nominal_atomic_percent": {"Al": 3.39, "Hf": 23.73, "O": 66.1, "Zr": 6.78}, "how_its_cells_were_made": "The learned potential PET-MAD-S 1.6 cooled 6 melts of about 101 atoms (starting temperature 4200 to 4500 K) at 93 to 98 K/ps, with its pressure corrected to DFT's, to 45% of their starting temperature, and then to 300 K in a few ps. VASP, in r²SCAN+rVV10 without spin, then relaxed each glass's atoms and volume at 0 K. Springs kept the hot anions from pairing. So fast a quench leaves more disorder than a real glass has, and the composition may really crystallise or unmix.", "cell": "Number 2 of 6. One cell's values scatter about the glass's.", "atoms_in_the_cell": {"Al": 2, "Hf": 24, "O": 65, "Zr": 7}, "structure": {"method": "A learned potential's quench, last relaxed in r²SCAN+rVV10 by our DFT code.", "cubic_cell_side_angstrom": 10.471, "positions_angstrom": {"Al": [[7.5, 8.16, 5.02], [10.42, 8.61, 8.41]], "Hf": [[5.12, 9.34, 6.02], [8.53, 1.95, 8.58], [5.39, 7.22, 0.5], [7.54, 5.43, 6.03], [5.66, 4.14, 2.47], [1.82, 6.77, 3.0], [8.37, 4.37, 0.18], [2.98, 9.57, 1.57], [10.35, 9.59, 3.05], [10.24, 7.13, 5.52], [7.2, 8.28, 8.07], [0.3, 4.9, 7.83], [6.22, 0.33, 3.23], [8.48, 9.85, 0.27], [2.85, 4.16, 0.47], [3.05, 2.03, 3.11], [3.43, 9.75, 8.89], [2.93, 6.72, 7.87], [0.88, 2.26, 5.48], [9.0, 0.01, 6.12], [4.94, 7.22, 3.78], [8.46, 6.62, 2.42], [3.07, 2.38, 8.17], [2.06, 9.71, 5.63]], "O": [[4.19, 5.45, 7.0], [4.37, 2.84, 6.62], [4.36, 1.12, 9.29], [6.31, 8.92, 3.84], [0.19, 0.31, 4.85], [2.5, 1.09, 4.88], [7.28, 0.62, 9.57], [1.37, 6.28, 6.57], [8.45, 7.39, 6.48], [1.62, 3.47, 7.04], [4.32, 2.86, 1.34], [2.23, 3.53, 4.39], [3.73, 7.73, 2.19], [3.15, 6.22, 4.34], [7.51, 1.34, 6.96], [8.87, 8.52, 2.01], [7.17, 9.47, 6.21], [6.69, 10.31, 1.34], [4.29, 0.45, 2.4], [6.74, 3.9, 7.15], [10.11, 8.76, 10.17], [7.9, 6.53, 4.32], [1.79, 5.5, 9.22], [1.21, 8.34, 1.75], [9.35, 3.88, 8.89], [1.87, 8.21, 9.06], [9.49, 3.02, 1.16], [7.73, 4.58, 2.2], [9.44, 6.03, 0.69], [1.2, 8.34, 4.33], [9.11, 8.88, 4.59], [7.46, 3.66, 4.67], [4.05, 3.82, 9.29], [2.17, 0.06, 10.45], [6.63, 2.23, 2.15], [2.48, 0.51, 7.47], [3.28, 8.58, 7.01], [1.82, 2.94, 1.79], [3.71, 8.99, 4.58], [1.6, 0.43, 2.46], [10.17, 2.94, 4.11], [8.87, 9.52, 8.1], [1.74, 2.73, 9.74], [9.53, 5.13, 6.23], [9.79, 0.96, 9.77], [5.34, 0.66, 5.14], [4.35, 9.05, 0.13], [0.38, 8.91, 6.7], [5.39, 9.26, 8.05], [6.94, 3.06, 9.77], [4.74, 2.96, 3.96], [7.13, 8.23, 10.09], [10.13, 6.79, 8.56], [5.44, 5.27, 4.24], [7.88, 1.03, 4.27], [5.83, 7.43, 5.69], [9.96, 1.65, 6.97], [10.34, 6.37, 3.53], [4.42, 6.6, 9.3], [6.38, 6.91, 2.25], [6.84, 6.29, 7.84], [1.71, 5.72, 1.3], [6.62, 5.52, 10.38], [9.52, 0.53, 1.85], [4.41, 5.34, 1.41]], "Zr": [[8.6, 2.7, 3.06], [3.77, 4.42, 5.28], [6.3, 2.37, 5.77], [0.72, 1.53, 0.68], [5.83, 1.44, 0.25], [5.68, 4.84, 8.68], [0.67, 6.98, 10.44]]}}, "density": {"method": "The volume that VASP's r²SCAN+rVV10 gave after the learned potential's quench.", "known_error": "It was 4% from the measured density (root mean square) in 45 oxide glasses and dense films.", "g_per_cm3": 8.7}, "thermal_conductivity": {"method": "Calculated by the harmonic theory of Allen and Feldman, in r²SCAN+rVV10 without spin, by our plane-wave PAW DFT code. That relaxed the cell's atoms again at its volume, to 0.003 eV/Å, and found its force constants by perturbation theory, at 500 eV and Γ. They were interpolated to 4×4×4 wavevectors, with the long-ranged forces of the Born charges. A mode's diffusivity sums its couplings to the others by the heat flux, and we gave that sum's delta function a Gaussian's standard deviation of 1.2 meV, which is four spacings of the lower half of the modes. The modes have Bose–Einstein statistics, and the structure is frozen at every temperature. Anharmonicity, the long free paths of sound waves, any electrons' heat and a film's interfaces are left out.", "known_error": "It usually reads low, and it failed its check on films. For about 55 bulk oxide glasses at room temperature, it gave a median 0.8 of the measured value, and 0.65 to 1.1 for eight in ten. About a quarter of those were measured as diffusivities, which we multiplied by our own heat capacities. For 19 oxide and nitride films the median was 0.8 too, but that range was 0.5 to 1.6, and it predicted the changes between one laboratory's films no better than assuming none. In–Zn and In–Ga–Zn oxides read 0.45 to 0.75, and no oxide of Hf or Zr could be checked. Other temperatures are nearly unchecked, and the cold values can be much lower still, as Si₃N₄'s was at 100 K.", "at_300_k_w_per_m_k": 0.923, "along_x_y_and_z_at_300_k_w_per_m_k": [0.867, 0.919, 0.984], "by_temperature_w_per_m_k": {"100 K": 0.419, "150 K": 0.604, "200 K": 0.746, "250 K": 0.85, "300 K": 0.923, "400 K": 1.02, "500 K": 1.07, "600 K": 1.1}}, "dielectric_response": {"method": "Perturbation theory in r²SCAN+rVV10 by our DFT code, on a shifted 2×2×2 mesh, with the ions' part from the harmonic modes at Γ. One soft mode can dominate that part in a cell.", "known_error": "These weren't themselves checked against measurements. In 356 oxide cells both constants were a median 2% above those of a method in VASP, whose static constant erred by about 25% against measured oxides. That one was 1.6 to 1.8 times too high for five of nine films with much La or Zr, and only 0.4 to 0.6 of the four highest measured constants, those of Nb₂O₅, SrTa₂O₆, LaLuO₃ and a bismuth borate.", "electronic_dielectric_constant": 4.56, "static_dielectric_constant": 22.2, "mean_born_charges_e": {"Al": 2.89, "Hf": 5.07, "O": -2.52, "Zr": 5.23}}, "run_times": ["r²SCAN+rVV10 relaxation, perturbation theory with a field and Allen–Feldman sums in our DFT code (98 atoms): 753 s on 16 vCPUs (AMD EPYC)."]}